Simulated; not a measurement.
{"formula": "La2ZnPdO6", "space_group": "P2_1/c", "property": "effective masses", "method": {"name": "r²SCAN without spin–orbit coupling or phonons, as the bare bands' conductivity masses, averaged over each edge's carriers at 300 K", "program": "The DFT code and BoltzTraP2 26.3.1"}, "notes": ["A carrier's mass is the harmonic mean over directions.", "The distance to the next band is the least at one k-point, among the states within 0.1 eV of the edge.", "Coordinates of k are in the reciprocal axes of the conventional cell.", "The remaining notes are on the crystal's structure and ground state.", "The gap of an oxide of Zn, Cd, In or tetravalent Sn in r²SCAN is often half the real one."], "caution": "Some of these results are doubtful; see the notes after them.", "values": {"electron_mass_mₑ": 1.4, "electron_masses_by_direction_mₑ": {"along b": 1.2, "at 9° from c": 1.5, "at 9° from the normal to the bc plane": 1.5}, "electron_density_of_states_mass_mₑ": 1.9, "effective_density_of_conduction_states_at_300_K_per_cm3": 6.8e+19, "conduction_bottom_at": "Γ", "distance_to_the_next_conduction_band_eV": 0.0, "hole_mass_mₑ": 3.2, "hole_masses_by_direction_mₑ": {"at 12° from a": 2.6, "along b": 2.9, "at 12° from the normal to the ab plane": 5.1}, "hole_density_of_states_mass_mₑ": 5.2, "effective_density_of_valence_states_at_300_K_per_cm3": 3e+20, "valence_top_at": "zone-boundary point k = (0.5, 0.5, −0.5)", "distance_to_the_next_valence_band_eV": 0.0}, "structure": {"cell": {"a": 5.583, "b": 5.652, "c": 9.673, "beta": 125.22}, "sites": [["La", "4e", 0.2594, 0.0451, 0.7496], ["Zn", "2a", 0, 0, 0], ["Pd", "2d", 0.5, 0, 0.5], ["O", "4e", 0.169, 0.0186, 0.253], ["O", "4e", 0.2573, 0.7064, 0.0448], ["O", "4e", 0.3409, 0.213, 0.0456]], "relaxed_in": "r²SCAN", "starting_structure": "a calculated one from the Alexandria database"}, "ground_state": {"method": "r²SCAN", "program": "dft", "energy_above_hull_meV_per_atom": 0, "magnetic_order": "none"}, "notes_on_the_results": {"notes": ["Two bands meet at the valence top.", "The gap of these bands, 1.69 eV, is well under HSE06's with spin–orbit coupling, 2.90, so their edges may be other states than the real ones, or have other shapes."], "on_the_method": {"known_error": "We have no test on bands as narrow as its holes', whose masses depend strongly on the functional, and whose real carriers often hop as small polarons."}}, "run_times": {"this_property": ["r²SCAN single point with band energies, 5 runs (20 atoms, 36 k-points): from 13 s (bands at 67 k-points) to 23 s (bands at 320 k-points) on 16 vCPUs (AMD EPYC), summing to 99 s.", "BoltzTraP2, band interpolation and Boltzmann transport (20 atoms, 8 bands, 581 irreducible k-points): 7 s on 4 vCPUs (AMD EPYC).", "Together these used 27 vCPU-minutes."]}}